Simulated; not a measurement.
{"formula": "Rb5OsO6", "space_group": "C2/m", "property": "Bader charges", "method": {"name": "r²SCAN, with Bader's analysis of the density", "program": "our DFT code", "known_error": "In our tests on over 100 crystals, our DFT code's and VASP's mean charges of an element differed by 0.01 e in the median, and by about 0.3 e at most, in perchlorates, where our DFT code's match a calculation with all the electrons."}, "notes": ["A Bader charge is not an oxidation state: in a salt it's usually smaller, and in an alloy it also counts how the atoms share the space.", "Our own script averages the atoms' charges, and gives any maximum of the density on a bond between two like atoms of a non-metal or metalloid to those atoms.", "The values leave out spin–orbit coupling.", "The remaining notes are on the crystal's structure and ground state.", "The magnetic orders were compared without spin–orbit coupling, which is strong on Os, and can change which is lowest.", "r²SCAN can choose the wrong magnetic order, or give one to a crystal that really has none."], "caution": "The crystal's structure or ground state is in some doubt; see the notes after the results.", "structure": {"cell": {"a": 6.639, "b": 11.376, "c": 6.432, "beta": 110.72}, "sites": [["Rb", "2a", 0, 0, 0], ["Rb", "4g", 0, 0.334, 0], ["Rb", "4h", 0, 0.1666, 0.5], ["Os", "2d", 0, 0.5, 0.5], ["O", "4i", 0.3258, 0, 0.6845], ["O", "8j", 0.179, 0.3822, 0.6837]], "relaxed_in": "r²SCAN", "starting_structure": "a calculated one, made by putting other elements into a structure from the Materials Project or the Crystallography Open Database and relaxing it with the learned potential PET-OMat"}, "values": {"mean_charges_e": {"Rb": 0.84, "Os": 2.72, "O": -1.15}, "mean_basin_volumes_Å3": {"Rb": 25.1, "Os": 9.8, "O": 15.3}}, "ground_state": {"method": "r²SCAN", "program": "our DFT code", "energy_above_hull_meV_per_atom": 0, "magnetic_order": "ferromagnetic", "kind_of_order_is_decided_in_this_method": false}, "notes_on_the_results": {"notes": ["The remaining notes are on the crystal's structure and ground state.", "A distortion to a lower symmetry strains the crystal by up to 0.3% and shifts atoms by up to 0.03 Å, which is averaged out in the structure that is given.", "Without a U, the gap in r²SCAN of a compound with moments on an open d shell can be several times too narrow."]}, "run_times": {"this_property": ["Our DFT code, r²SCAN single point with Bader charges (24 atoms, 256 k-points, spin-polarised): 2.1 min on 16 vCPUs (AMD EPYC)."]}}